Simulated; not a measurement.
{"formula": "LaCoGa3", "space_group": "I4mm", "property": "magnetic ground state among collinear orders", "method": {"name": "r²SCAN", "program": "dft", "known_error": "On metals of V to Ni other than oxides and halides in our tests, it told rightly whether a magnet has a net moment or is an antiferromagnet in 82 of 96, made strong magnets' net moments 14% too large on average, and gave moments to 13 of 22 that have no magnetic order. Its competing phases and elements may have used any of our builds. Put on one zero, their energies agreed within 0.13 meV per atom in nine of ten, but about one magnetic run in fifty ended in another state."}, "notes": ["The moments are spins alone, and a site's is that within a sphere whose radius is about 0.4 of its atom's shortest bond.", "r²SCAN puts the magnetic metals Cr, Fe and Co too low in energy beside many of their compounds, so one that has been made can seem unstable, most of all where that element is among its competing phases.", "Plain r²SCAN's moments in the antiferromagnetic metals that we tested were about right where the measured ones are large, but 1 to 2 μB too high where those are about 2 μB or less. Plain r²SCAN also gives moments, small or large, to many metals that have no magnetic order."], "caution": "Some of these results are doubtful; see the notes after them.", "values": {"magnetic_order": "antiferromagnetic", "kind_of_order_is_decided_in_this_method": true, "net_moment_μB_per_formula_unit": 0.0, "site_moments_μB": {"Co": [1.4, -1.4]}, "list_of_orders": [{"order": "parallel spins", "energy_meV_per_magnetic_atom": 0}, {"order": "the ground state's order (spins opposed in all of the Co–Co pairs at 4.23 Å and half at 6.12 Å)", "energy_meV_per_magnetic_atom": 6.3}, {"order": "spins opposed in 3/4 of the Co–Co pairs at 4.23 Å and half at 6.12 Å", "energy_meV_per_magnetic_atom": 10.3}, {"order": "spins opposed in half of the Co–Co pairs at 4.23 Å and half at 6.12 Å", "energy_meV_per_magnetic_atom": 11.0}]}, "structure": {"cell": {"a": 4.232, "c": 10.589}, "sites": [["La", "2a", 0, 0, 0], ["Co", "2a", 0, 0, 0.3763], ["Ga", "2a", 0, 0, 0.6042], ["Ga", "4b", 0, 0.5, 0.2591]], "relaxed_in": "r²SCAN", "starting_structure": "a calculated one from the Open Quantum Materials Database"}, "ground_state": {"method": "r²SCAN", "program": "dft", "energy_above_hull_meV_per_atom": 66}, "notes_on_the_results": {"notes": ["By their coarse meshes of k-points, the list's energies can be several meV off.", "Spins are opposed in all of the Co–Co pairs at 4.23 Å and in none at 5.99 Å. The spins form alternating (110) layers, 3.0 Å apart.", "This is the lowest state found from six collinear starts. The list's distances and energies, per Co, are from rougher runs with fewer k-points, on the structure relaxed from parallel spins. With the two compared states relaxed and with the full k-points, this state lies 12.5 meV per Co below parallel spins. The list leaves out further states, from +26 up.", "This order ends lower than in the list, after a relaxation that shifts atoms by up to 0.06 Å."]}}